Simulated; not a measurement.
{"formula": "V2(PO4)3", "space_group": "P2_1/c", "property": "Bader charges", "method": {"name": "r²SCAN+U (U = 1 eV on V), with Bader's analysis of the density", "program": "our DFT code", "known_error": "In our tests on over 100 crystals, our DFT code's and VASP's mean charges of an element differed by 0.01 e in the median, and by about 0.3 e at most, in perchlorates, where our DFT code's match a calculation with all the electrons."}, "notes": ["Sites are numbered by element in the order of the structure's list, and are given only where an element's atoms differ by 0.05 e or more.", "A Bader charge is not an oxidation state: in a salt it's usually smaller, and in an alloy it also counts how the atoms share the space.", "Our own script averages the atoms' charges, and gives any maximum of the density on a bond between two like atoms of a non-metal or metalloid to those atoms.", "The remaining notes are on the crystal's structure and ground state.", "r²SCAN+U can choose the wrong magnetic order, or give one to a crystal that really has none.", "A U can give moments to a compound with one d electron that really has none, as it does the metal SrVO₃, and VO₂, whose ions really pair."], "caution": "The crystal's structure or ground state is in some doubt; see the notes after the results.", "values": {"mean_charges_e": {"V": 2.44, "P": 3.91, "O": -1.38}, "charges_of_unlike_sites_e": {"V1": 2.51, "V2": 2.37, "O1": -1.34, "O2": -1.3, "O3": -1.34, "O4": -1.44, "O5": -1.4, "O6": -1.44, "O7": -1.36, "O8": -1.38, "O9": -1.36, "O10": -1.43, "O11": -1.39, "O12": -1.43}, "mean_basin_volumes_Å3": {"V": 6.4, "P": 2.7, "O": 15.2}}, "structure": {"cell": {"a": 8.287, "b": 8.469, "c": 14.202, "beta": 125}, "sites": [["V", "4e", 0.1286, 0.0311, 0.379], ["V", "4e", 0.3704, 0.0296, 0.1162], ["P", "4e", 0.0298, 0.6174, 0.6414], ["P", "4e", 0.2501, 0.1189, 0.6438], ["P", "4e", 0.4618, 0.7486, 0.9926], ["O", "4e", 0.0198, 0.7151, 0.1804], ["O", "4e", 0.0977, 0.5059, 0.7447], ["O", "4e", 0.0959, 0.0824, 0.6691], ["O", "4e", 0.1768, 0.0684, 0.9552], ["O", "4e", 0.1611, 0.0757, 0.5188], ["O", "4e", 0.1786, 0.61, 0.6123], ["O", "4e", 0.2714, 0.6546, 0.9428], ["O", "4e", 0.2846, 0.2014, 0.1592], ["O", "4e", 0.361, 0.1377, 0.4339], ["O", "4e", 0.4364, 0.0252, 0.7237], ["O", "4e", 0.4728, 0.6307, 0.5764], ["O", "4e", 0.4598, 0.6796, 0.394]], "relaxed_in": "r²SCAN+U (U = 1 eV on V)", "starting_structure": "a calculated one from the Materials Project"}, "ground_state": {"method": "r²SCAN+U", "program": "our DFT code", "energy_above_hull_meV_per_atom": 27, "magnetic_order": "ferromagnetic", "kind_of_order_is_decided_in_this_method": false}, "notes_on_the_results": {"notes": ["The remaining notes are on the crystal's structure and ground state.", "The magnetic order is undecided, since the lowest states are too close to rank with confidence.", "The gap depends on the order: in r²SCAN+U and on the same k-points, another state, with opposed spins and no net moment, has a gap that is 0.10 eV wider."]}, "run_times": {"this_property": ["Our DFT code, r²SCAN+U single point with Bader charges (68 atoms, 72 k-points, spin-polarised): 3.6 min on 16 vCPUs (AMD EPYC)."]}}